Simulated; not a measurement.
{"formula": "Mg3RuRh2In3", "space_group": "P-62m", "property": "Mössbauer parameters", "of": {"nucleus": "99Ru"}, "method": {"name": "r²SCAN", "program": "dft", "known_error": "In our tests its isomer shifts missed 11 measured ones by 0.06 mm/s on average, of a range of 1.9."}, "notes": ["The parameters are for atoms at rest. Velocities are for the γ ray of 89.4 keV. The coupling is eQVzz, for the excited level's tabulated quadrupole moment Q of +231 mb (Stone, IAEA, INDC(NDS)-0833, 2021).", "The isomer shift is against Ru metal, from the density at the nucleus by a straight line that is fitted to the measured shifts of 11 sites. Four of those are complex ions, which we calculated in salts of our own choice. We haven't compared this nucleus's calculated couplings with measured ones.", "Spin–orbit coupling is left out, which can move the gradients at and beside In. In our tests it moved some heavy elements' by next to nothing, and Bi's in Bi₂Se₃ by over half."], "structure": {"cell": {"a": 7.633, "c": 3.18}, "sites": [["Mg", "3f", 0.3841, 0, 0], ["Ru", "1a", 0, 0, 0], ["Rh", "2d", "1/3", "2/3", 0.5], ["In", "3g", 0.7129, 0, 0.5]], "relaxed_in": "r²SCAN", "starting_structure": "a calculated one from the Alexandria database"}, "values": {"sites": {"Ru": {"isomer_shift_mm_per_s": -0.53, "quadrupole_coupling_mm_per_s": -0.38, "Vzz_1e21_V_per_m2": -4.94, "asymmetry": 0, "Vzz_axis": "along c"}}}, "ground_state": {"method": "r²SCAN", "program": "dft", "energy_above_hull_meV_per_atom": 110, "magnetic_order": "none"}, "notes_on_the_results": {"notes": ["By Löwdin's projections, Ru's d orbitals hold 7.80 electrons, and dxy + dx²−y² − (dxz + dyz)/2 − dz² is +0.13, with z along the axis of Vzz. These counts move charge from anions to cations, so they compare only between sites with like neighbours, and to about 0.03 electron. A positive imbalance makes Vzz more positive, but uneven p orbitals, which aren't counted, often outweigh it."]}, "run_times": {"this_property": ["r²SCAN single point with electric field gradients (9 atoms, 3,146 k-points): 12 s on 16 vCPUs (AMD EPYC).", "r²SCAN single point with electric field gradients (9 atoms, 1,620 k-points): 91 s on 4 vCPUs (Intel Xeon).", "r²SCAN single point (9 atoms, 784 k-points): 48 s on 4 vCPUs (Intel Xeon).", "Together these used 12 vCPU-minutes."]}}